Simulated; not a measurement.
{"series": "Capture at the levels of K_Ga in wurtzite GaN", "what_changes": "the charge", "about": "These values are gathered from the members' own records, and the series may have further members that aren't given here. A pair of members is compared in the methods that have both. The methods disagree on it if two put it in opposite orders, each by more than any stated margin, and it's otherwise too close to tell if one is within that margin. Signs are counted likewise. A percentage is null where the mean size is within the margin. Agreement between methods doesn't show that they're right.", "quantities": [{"quantity": "the level above the valence band, in eV", "methods_and_checks": ["DFT, in supercells of 120 to 224 sites, with the screened hybrid HSE06, r²SCAN with 1/ε∞ of exact exchange (DD-r²SCAN), the middle-range hybrid HISS and plain r²SCAN. Each has its own band edges and its own curves, along the line between the two charges' minima. A small v is a vacancy. HSE06's levels passed their lab check, missing 55 measured ones, mostly in Si, Ge and GaN, by 0.13 eV on average (10% of the gap), while HISS's and r²SCAN's failed it. HSE06's differences within a host missed by 0.14 eV, nearly their own mean size, its only three in oxides were about 0.4 eV too shallow, and no gate oxide or silicon nitride was checked."], "members": [{"member": "(+2/+1)", "note": "Its own record has further notes. It's outside the gap in r²SCAN.", "r²SCAN": -0.17}, {"member": "(+1/0)", "note": "Its own record has further notes.", "HSE06": 0.74, "DD-r²SCAN": 1.04, "HISS": 1.15}, {"member": "(0/-1)", "note": "Its own record has further notes.", "HSE06": 1.17, "DD-r²SCAN": 1.47, "HISS": 1.59}, {"member": "(-1/-2)", "HSE06": 1.58, "DD-r²SCAN": 1.89, "HISS": 2.01, "r²SCAN": 1.13}]}, {"quantity": "the mean of the two charges' relaxation energies, in eV", "methods_and_checks": ["DFT, in supercells of 120 to 224 sites, with the screened hybrid HSE06, r²SCAN with 1/ε∞ of exact exchange (DD-r²SCAN), the middle-range hybrid HISS and plain r²SCAN. Each has its own band edges and its own curves, along the line between the two charges' minima. A small v is a vacancy. These missed their lab check: 20 in HSE06, mostly in GaN, were too large by 0.17 eV on average (53% of their mean), as an offset and not a factor, though changes within a host were good to 28%."], "members": [{"member": "(+2/+1)", "note": "Its own record has further notes. r²SCAN's rests on an extended curve. In HSE06, DD-r²SCAN, HISS and r²SCAN K_Ga(+1) changes its electronic state on the way to the conduction band, probably as its remaining hole hops to the carrier's atom.", "DD-r²SCAN": 0.68, "HISS": 0.76, "r²SCAN": 0.37}, {"member": "(+1/0)", "note": "Its own record has further notes. In HSE06, DD-r²SCAN, HISS and r²SCAN K_Ga(0) changes its electronic state on the way to the conduction band, probably as its remaining hole hops to the carrier's atom.", "DD-r²SCAN": 0.66, "HISS": 0.74}, {"member": "(0/-1)", "note": "Its own record has further notes.", "DD-r²SCAN": 0.67, "HISS": 0.75, "r²SCAN": 0.33}, {"member": "(-1/-2)", "HSE06": 0.66, "HISS": 0.77, "r²SCAN": 0.45}]}, {"quantity": "the classical barrier to capturing an electron, in eV, where the level is in the gap and the curves give one under 2.5", "methods_and_checks": ["DFT, in supercells of 120 to 224 sites, with the screened hybrid HSE06, r²SCAN with 1/ε∞ of exact exchange (DD-r²SCAN), the middle-range hybrid HISS and plain r²SCAN. Each has its own band edges and its own curves, along the line between the two charges' minima. A small v is a vacancy. These missed their lab check: half of 16 in HSE06 were 0.12 to 2.3 eV where the measured activation energy is under 0.09, so a high one doesn't show that the real capture is slow."], "members": [{"member": "(+2/+1)", "note": "Its own record has further notes. HSE06's is 1.6 to 2.3, by whether the extension is straight or follows the carrier's eigenvalue, whose 1.6 is usually the nearer. HISS's rests on an extended curve. In HSE06 and HISS K_Ga(+1) changes its electronic state on the way to the conduction band, probably as its remaining hole hops to the carrier's atom."}, {"member": "(+1/0)", "note": "Its own record has further notes. HSE06's is 1.1 to 1.4, by whether the extension is straight or follows the carrier's eigenvalue, whose 1.1 is usually the nearer. HISS's rests on an extended curve. In HSE06 and HISS K_Ga(0) changes its electronic state on the way to the conduction band, probably as its remaining hole hops to the carrier's atom."}, {"member": "(0/-1)", "note": "Its own record has further notes. HSE06's is 0.7 to 1.7, by where the extension begins. DD-r²SCAN's and HISS's rest on an extended curve. In HSE06 the range of the electron's barrier includes an extension from a point at which two orbitals seem to mix, which tends to be too high. In r²SCAN the carrier moves to other atoms on the way to the conduction band, and the curves follow it."}, {"member": "(-1/-2)"}]}, {"quantity": "the classical barrier to capturing a hole, in eV, where the level is in the gap and the curves give one under 2.5", "methods_and_checks": ["DFT, in supercells of 120 to 224 sites, with the screened hybrid HSE06, r²SCAN with 1/ε∞ of exact exchange (DD-r²SCAN), the middle-range hybrid HISS and plain r²SCAN. Each has its own band edges and its own curves, along the line between the two charges' minima. A small v is a vacancy. These missed their lab check: half of 16 in HSE06 were 0.12 to 2.3 eV where the measured activation energy is under 0.09, so a high one doesn't show that the real capture is slow."], "members": [{"member": "(+2/+1)", "note": "Its own record has further notes.", "HSE06": 0.05, "DD-r²SCAN": 0.0, "HISS": 0.0}, {"member": "(+1/0)", "note": "Its own record has further notes. HSE06's and DD-r²SCAN's rest on an extended curve.", "HSE06": 0.01, "DD-r²SCAN": 0.07, "HISS": 0.07, "r²SCAN": 0.01}, {"member": "(0/-1)", "note": "Its own record has further notes. HSE06's is 0.1 to 0.3, by where the extension begins. DD-r²SCAN's, HISS's and r²SCAN's rest on an extended curve. In HSE06 the range of the hole's barrier includes an extension from a point at which two orbitals seem to mix, which tends to be too high."}, {"member": "(-1/-2)", "note": "HSE06's, DD-r²SCAN's, HISS's and r²SCAN's rest on an extended curve."}]}]}